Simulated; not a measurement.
{"formula": "Ti4V2Zn3C3", "space_group": "C2/c", "property": "Bader charges", "method": {"name": "r²SCAN, with Bader's analysis of the density", "program": "our DFT code", "known_error": "In our tests on over 100 crystals, our DFT code's and VASP's mean charges of an element differed by 0.01 e in the median, and by about 0.3 e at most, in perchlorates, where our DFT code's match a calculation with all the electrons."}, "notes": ["A Bader charge is not an oxidation state: in a salt it's usually smaller, and in an alloy it also counts how the atoms share the space.", "Our own script averages the atoms' charges, and gives any maximum of the density on a bond between two like atoms of a non-metal or metalloid to those atoms.", "Electrons between the atoms, as in an electride, count as an atom's unless the density has a maximum there."], "values": {"mean_charges_e": {"Ti": 1.5, "V": 1.19, "Zn": -0.8, "C": -1.98}, "mean_basin_volumes_Å3": {"Ti": 9.9, "V": 10.0, "Zn": 19.8, "C": 12.1}}, "structure": {"cell": {"a": 9.036, "b": 5.217, "c": 13.558, "beta": 103.08}, "sites": [["Ti", "8f", 0.1139, 0.0791, 0.0895], ["Ti", "8f", 0.2174, 0.0855, 0.4105], ["V", "8f", 0.0594, 0.4148, 0.9239], ["Zn", "4e", 0, 0.8724, 0.25], ["Zn", "8f", 0.1442, 0.4387, 0.2492], ["C", "4c", 0.25, 0.25, 0], ["C", "8f", 0.0823, 0.2533, 0.5]], "relaxed_in": "r²SCAN", "starting_structure": "a calculated one from the Open Quantum Materials Database"}, "ground_state": {"method": "r²SCAN", "program": "our DFT code", "energy_above_hull_meV_per_atom": 39, "magnetic_order": "none"}, "run_times": {"this_property": ["Our DFT code, r²SCAN single point with Bader charges (24 atoms, 300 k-points): 41 s on 16 vCPUs (Intel Xeon)."]}}